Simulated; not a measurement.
{"formula": "Mo3Te2Se4", "space_group": "P3m1", "property": "spontaneous polarisation and its reversal", "method": {"name": "r²SCAN+rVV10, with a search for a non-polar structure from which the Berry phase could be followed, at 0 K", "program": "The DFT code, with our own scripts for that search", "known_error": "In our tests on eight crystals a second program repeated the reference's energy within about 4 meV per atom, but those references all had sound paths to their crystals, and lay less than 200 meV per atom above them."}, "notes": ["The reference was relaxed with its symmetry held, and is given with its own axes, origin and order of sites.", "References were sought only in the crystal's primitive cell. An antipolar order that needs a larger cell wasn't tried, and could lie far lower, even below the crystal.", "The values leave out spin–orbit coupling.", "The remaining notes are on the crystal's structure and ground state.", "Without spin–orbit coupling, a narrow gap in r²SCAN+rVV10 of a compound of Sb, Te, Hg or Tl can be too wide as well as too narrow."], "structure": {"cell": {"a": 3.378, "c": 20.849}, "sites": [["Mo", "1a", 0, 0, 0], ["Mo", "1a", 0, 0, 0.3601], ["Mo", "1b", "1/3", "2/3", 0.6709], ["Te", "1b", "1/3", "2/3", 0.0891], ["Te", "1b", "1/3", "2/3", 0.9109], ["Se", "1a", 0, 0, 0.5925], ["Se", "1a", 0, 0, 0.7493], ["Se", "1b", "1/3", "2/3", 0.2817], ["Se", "1b", "1/3", "2/3", 0.4384]], "relaxed_in": "r²SCAN+rVV10", "starting_structure": "a calculated one from the Alexandria database"}, "values": {"spontaneous_polarisation_μC_per_cm2": null, "switching_barrier_upper_bound_meV_per_atom": null, "polar_well_depth_upper_bound_meV_per_atom": 38.5, "ideal_switching_field_upper_bound_MV_per_cm": null, "reference_energy_above_the_crystal_meV_per_atom": 38.5, "reference_structure": {"space_group": "R-3m", "cell": {"a": 3.36, "c": 60.884}, "sites": [["Mo", "3a", 0, 0, 0], ["Mo", "6c", 0, 0, 0.22], ["Te", "6c", 0, 0, 0.3021], ["Se", "6c", 0, 0, 0.0864], ["Se", "6c", 0, 0, 0.1402]]}}, "ground_state": {"method": "r²SCAN+rVV10", "program": "dft", "energy_above_hull_meV_per_atom": 37, "magnetic_order": "none"}, "notes_on_the_results": {"notes": ["No polarisation or barrier is given. The reference is a non-polar structure halfway to the reversed crystal, but it has no gap, or one under 0.15 eV, in r²SCAN+rVV10 (whose gaps are usually too narrow). Each atom is taken straight to a nearby place of its kind in the reversed copy, so routes on which a group turns far, and most on which layers slide, aren't tried."]}, "run_times": {"this_property": ["r²SCAN+rVV10 relaxation, 3 runs (9 atoms): from 29 s (198 k-points, 5 steps) to 47 s (108 k-points, 12 steps) on 16 vCPUs (Intel Xeon), summing to 2.0 min."]}}